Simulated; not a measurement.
{"formula": "BaSr2RhIn", "space_group": "P4/mmm", "property": "Bader charges", "method": {"name": "r²SCAN, with Bader's analysis of the density", "program": "our DFT code", "known_error": "In our tests on over 100 crystals, our DFT code's and VASP's mean charges of an element differed by 0.01 e in the median, and by about 0.3 e at most, in perchlorates, where our DFT code's match a calculation with all the electrons."}, "notes": ["A Bader charge is not an oxidation state: in a salt it's usually smaller, and in an alloy it also counts how the atoms share the space.", "Our own script averages the atoms' charges, and gives any maximum of the density on a bond between two like atoms of a non-metal or metalloid to those atoms.", "Electrons between the atoms, as in an electride, count as an atom's unless the density has a maximum there."], "caution": "The crystal's structure or ground state is in some doubt; see the notes after the results.", "values": {"mean_charges_e": {"Ba": 0.71, "Sr": 1.08, "Rh": -1.76, "In": -0.92}, "mean_basin_volumes_Å3": {"Ba": 41.8, "Sr": 25.1, "Rh": 36.4, "In": 47.6}, "electrons_outside_the_atoms_per_formula_unit": 0.19}, "structure": {"cell": {"a": 5.75, "c": 5.429}, "sites": [["Ba", "1a", 0, 0, 0], ["Sr", "2e", 0, 0.5, 0.5], ["Rh", "1d", 0.5, 0.5, 0.5], ["In", "1c", 0.5, 0.5, 0]], "relaxed_in": "r²SCAN", "starting_structure": "a calculated one from the Alexandria database"}, "ground_state": {"method": "r²SCAN", "program": "our DFT code", "energy_above_hull_meV_per_atom": 97, "magnetic_order": "ferromagnetic"}, "notes_on_the_results": {"notes": ["The density has maxima away from the nuclei, whose 0.19 electrons per formula unit belong to no atom.", "The remaining notes are on the crystal's structure and ground state.", "DFT often gives a metal weak moments that the real one lacks, so this one's may not be real."]}, "run_times": {"this_property": ["Our DFT code, r²SCAN single point with Bader charges, 2 runs (5 atoms, 490 k-points, spin-polarised): 1.8 to 2.7 min each on 4 vCPUs (Intel Xeon)."]}}